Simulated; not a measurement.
{"film": "amorphous GeS₂", "gas": "H₂O", "bond": "Ge–S", "reaction": "Ge–S + H₂O → Ge–OH + H–S", "method": "Plane-wave PAW DFT in VASP 6.6.1, at Γ, in fixed periodic cells with one molecule and no spin. The learned potential PET-MAD, with D3(BJ), proposed paths from each bond's roomiest sides, chose the bonds that DFT repeats, and chose the optimiser's steps. r²SCAN+rVV10 converged every minimum and saddle on its own forces at 400 eV, and relaxed down both sides of each saddle. Vibrations, and the energies that an outcome or a doubt quotes, are also at those settings. The other energies are single points at those structures, at 600 eV and with harder PAW datasets for most non-metals, in r²SCAN+rVV10, r²SCAN, rev-vdW-DF2 and PBE0-D3(BJ), of which the last three may prefer other structures. The top and the products were also tried as a triplet and with opposed spins, in r²SCAN+rVV10.", "cells": "The film is modelled by 6 periodic cells, with no surface, which were chosen from 10 for a low energy and a wide gap. First a learned NEP potential quenched them from the melt at a median of about 0.5 K/ps under 0.3 GPa, and the learned PET-MAD-S 1.6 annealed those. r²SCAN, in an earlier build of our DFT code, then aged each by keeping whichever of over 100 local disturbances lowered it, and r²SCAN+rVV10 relaxed it to zero stress. This record uses 3 of them, with their atoms relaxed again in VASP.", "atoms_in_a_cell": {"Ge": 34, "S": 68}, "check_against_measurements": "These reactions missed our check against the literature, which is thin, and covers only H₂O and H₂ at Si–O, Ge–O, Si–Si and Si–N. With zero-point energies, r²SCAN+rVV10's lowest energies of reaction were 0.5 to 1.6 eV under four measured enthalpies, in silica, a sodium silicate and amorphous silicon, with one sign right. That mean error of 1.1 eV, or 530% of their size, misses both our first mark of 35% and the looser 0.3 eV that replaced it. Looking afterwards, we found each measured value between our lowest and typical ones, so these quickly made cells' most strained bonds are probably weaker than those that such measurements see. Only two of three measured orders were right, as H₂ came out harder to free from silicon than from its nitride. Two barriers met their mark of 25% on average, which says little: H₂'s release from silicon was 36% too high, and SiO₂'s typical barrier for H₂O matched a value that a model only extrapolates from the growth of cracks.", "known_errors": "In 14 such reactions of small molecules, all four functionals put the top too low against CCSD(T), by 0.16 to 0.23 eV on average (12 to 18%). So their agreement doesn't bound the error, and a rate may be 10³ to 10⁴ times too high at 25 °C, though tunnelling would raise the true one. Their energies of reaction were 0.03 to 0.05 eV off (4 to 8%). At 26 bonds in films, none of them a sulphide or selenide, our second DFT code agreed in r²SCAN+rVV10 to about 0.01 eV (1 to 2%). So did a 2×2×2 mesh, but for In₂O₃ and silicon's Si–Si, where it was 0.05 to 0.08 eV higher (3 to 13%). The search can miss the molecule's lowest pose near a bond, which leaves a barrier too low. The rest is by the learned potential. In a cell twice as wide, tops moved by 0.05 eV on average (3%) and products by 0.08 eV (13%), mostly down. The choice of random bonds leaves a typical value unsure by about 0.2 eV (11% of a top, and 27% of an energy of reaction), and a lowest value depends on these cells' few most strained bonds. In eight cases of silicon's compounds with no metal, a search with twice the effort moved no lowest or median top or energy of reaction by over 0.07 eV (7% of their mean size).", "definitions": "The molecule H–Y splits across one of the film's bonds M–X, to give M–Y and X–H. Here M is Ge, X is S, and Y is the molecule's O. Energies over the free gas include the strain of making room in a cell of fixed volume, which a surface would spare, and which can outweigh the bonds' own energies in a dense film or for a large molecule. The molecule reacts alone, inside the film. A second molecule, a surface, a charge or a radical can lower the barrier greatly. Other reactions, as where H goes to an atom that isn't bonded to M, weren't searched, and may be easier or end lower. These products too may lie lower once they have moved further apart. The top is the path's highest saddle, and the barrier counts from the lowest minimum found before it, which is usually the intact molecule near the bond or bound to M. Its way through the film to that minimum isn't included, and may be the slower step. The potential also proposed other forms of the molecule and of the products near the path's two ends, and the ways between those and the path weren't followed. The energy of reaction is that of the products' lowest form found. Where the film relaxed lower once the gas was taken away, energies count from that. Rates are for one bond, by harmonic transition-state theory, with no tunnelling or back reaction. Only the molecule, M, X and X's own H vibrate, none more softly than 60 cm⁻¹. A prefactor goes with the barrier as given, and so holds the zero-point term. The rate at 1 bar is the rate once there times the chance that a molecule is there, in equilibrium with an ideal gas, and free energies have each gas at 1 bar. The film needn't last at these temperatures.", "search": "The cells have 395 such bonds. The potential searched 24 at random, and 24 more whose tops or products were their cell's lowest in a quicker look at the rest. At the random ones it found a saddle at 22 and other bonds reacting too or instead at 2. Those counts aren't DFT's.", "summary_eV": {"the lowest top over the free gas": {"r²SCAN+rVV10": -0.29, "r²SCAN": -0.11, "rev-vdW-DF2": -0.17, "PBE0-D3(BJ)": -0.19, "note": "M and X stay bonded."}, "the barrier at the bond with the lowest top": {"r²SCAN+rVV10": 1.15, "r²SCAN": 1.15, "rev-vdW-DF2": 1.04, "PBE0-D3(BJ)": 1.22, "note": "M and X stay bonded."}, "the lowest energy of reaction": {"r²SCAN+rVV10": -0.82, "r²SCAN": -0.65, "rev-vdW-DF2": -0.66, "PBE0-D3(BJ)": -0.77, "note": "M and X stay bonded."}, "a typical top over the free gas": {"r²SCAN+rVV10": 0.74, "r²SCAN": 0.94, "rev-vdW-DF2": 0.75, "PBE0-D3(BJ)": 0.85, "note": "It's over 3 bonds. A doubt at one of them: The path's stretches weren't all joined by saddles' own descents, so it may have a further hump. The path's own end is only 0.08 eV under its top, so the way on to the products' lowest form may pass higher."}, "a typical barrier": {"r²SCAN+rVV10": 0.96, "r²SCAN": 0.96, "rev-vdW-DF2": 0.88, "PBE0-D3(BJ)": 1.03, "note": "It's over 3 bonds. A doubt at one of them: The path's stretches weren't all joined by saddles' own descents, so it may have a further hump. The path's own end is only 0.08 eV under its top, so the way on to the products' lowest form may pass higher."}, "a typical energy of reaction": {"r²SCAN+rVV10": 0.33, "r²SCAN": 0.52, "rev-vdW-DF2": 0.37, "PBE0-D3(BJ)": 0.44, "note": "It's over 3 bonds."}}, "methods_agree_on": {"the sign of the lowest energy of reaction": true, "the sign of a typical energy of reaction": true, "the order of the bonds' tops": true, "the order of their energies of reaction": true}, "bonds": [{"cell": 1, "atoms_M_and_X": [10, 54], "chosen_for": "being typical", "outcome": "The path has one saddle. The barrier counts from another minimum of the molecule's, which lies 0.31 eV under the path's start.", "over_the_free_gas_and_the_bare_film_eV": {"before the top": {"r²SCAN+rVV10": -0.08, "r²SCAN": 0.13, "rev-vdW-DF2": -0.01, "PBE0-D3(BJ)": 0.0}, "top": {"r²SCAN+rVV10": 0.76, "r²SCAN": 0.96, "rev-vdW-DF2": 0.76, "PBE0-D3(BJ)": 0.87}, "products": {"r²SCAN+rVV10": 0.08, "r²SCAN": 0.27, "rev-vdW-DF2": 0.17, "PBE0-D3(BJ)": 0.17}}, "barrier_eV": {"r²SCAN+rVV10": 0.83, "r²SCAN": 0.83, "rev-vdW-DF2": 0.77, "PBE0-D3(BJ)": 0.87}, "r²SCAN+rVV10": {"zero-point_energies_to_add_eV": {"before the top": 0.08, "top": 0.06, "products": 0.02}, "top's_imaginary_wavenumber_with_the_rest_of_the_film_held_per_cm": 124, "bare_film": {"M's_neighbours_Å": "S 2.22, S 2.24, S 2.26, S 2.26", "X's_neighbours_Å": "Ge 2.23, Ge 2.26", "angles_at_X_from_M_degrees": [82], "distances_Å": {"M–X": 2.26}, "Bader_charges": {"M": 1.39, "X": -0.71}, "gap_at_Γ_eV": {"r²SCAN+rVV10": 1.96, "PBE0-D3(BJ)": 3.29}}, "before the top": {"distances_Å": {"M–X": 2.26, "M–Y": 3.06, "Y–H": 0.97, "X–H": 4.07}, "Bader_charges": {"M": 1.4, "X": -0.7, "Y": -1.28, "H": 0.62}, "Y's_neighbours_Å": "H 0.97, H 0.97", "gap_at_Γ_eV": {"r²SCAN+rVV10": 1.95, "PBE0-D3(BJ)": 3.29}}, "top": {"distances_Å": {"M–X": 2.93, "M–Y": 1.97, "Y–H": 1.0, "X–H": 2.06}, "Bader_charges": {"M": 1.56, "X": -0.85, "Y": -1.25, "H": 0.64}, "gap_at_Γ_eV": {"r²SCAN+rVV10": 1.98, "PBE0-D3(BJ)": 3.32}}, "products": {"distances_Å": {"M–X": 3.91, "M–Y": 1.8, "Y–H": 1.87, "X–H": 1.36}, "Bader_charges": {"M": 1.65, "X": -0.4, "Y": -1.26, "H": 0.1}, "Y's_neighbours_Å": "H 0.98, Ge 1.80", "gap_at_Γ_eV": {"r²SCAN+rVV10": 1.95, "PBE0-D3(BJ)": 3.29}}, "atoms_about_M_at_the_top_Å": "Ge(M) 0.00 0.00 0.00; O(Y) -1.85 -0.65 0.18; S 1.57 -1.22 -0.94; S -0.74 1.42 -1.55; S 0.77 1.38 1.61; H(H) -1.82 -1.41 0.84; H -2.41 0.12 0.50; S(X) -0.23 -2.28 1.83; Ge 1.17 -3.01 0.39; S -4.32 -2.81 0.08", "rates": {"25 °C": {"log10_prefactor_per_s": 12.4, "log10_rate_once_there_per_s": -1.6, "log10_rate_at_1_bar_per_s": -8.7, "its_range_over_the_methods": [-12.1, -8.7], "free_energy_of_reaction_eV": 0.54}, "400 °C": {"log10_prefactor_per_s": 12.0, "log10_rate_once_there_per_s": 5.8, "log10_rate_at_1_bar_per_s": -1.3, "its_range_over_the_methods": [-2.8, -1.3], "free_energy_of_reaction_eV": 1.13}, "900 °C": {"log10_prefactor_per_s": 11.9, "log10_rate_once_there_per_s": 8.3, "log10_rate_at_1_bar_per_s": 1.4, "its_range_over_the_methods": [0.5, 1.4], "free_energy_of_reaction_eV": 1.86}}}}, {"cell": 1, "atoms_M_and_X": [34, 43], "chosen_for": "being typical", "no_result": "r²SCAN+rVV10 gave no result here. Other bonds reacted."}, {"cell": 2, "atoms_M_and_X": [22, 71], "chosen_for": "being typical", "outcome": "The path has one saddle. The barrier counts from another minimum of the molecule's, which lies 0.86 eV under the path's start. With the rest of the film held, the reacting atoms have no unstable vibration at the top, so their softest stands in for it, and any rate is rougher. The products' lowest form is 0.10 eV under the path's own end.", "over_the_free_gas_and_the_bare_film_eV": {"before the top": {"r²SCAN+rVV10": -0.31, "r²SCAN": -0.12, "rev-vdW-DF2": -0.2, "PBE0-D3(BJ)": -0.28}, "top": {"r²SCAN+rVV10": 0.71, "r²SCAN": 0.89, "rev-vdW-DF2": 0.72, "PBE0-D3(BJ)": 0.8}, "products": {"r²SCAN+rVV10": 0.52, "r²SCAN": 0.69, "rev-vdW-DF2": 0.54, "PBE0-D3(BJ)": 0.63}}, "barrier_eV": {"r²SCAN+rVV10": 1.02, "r²SCAN": 1.01, "rev-vdW-DF2": 0.92, "PBE0-D3(BJ)": 1.08}, "r²SCAN+rVV10": {"zero-point_energies_to_add_eV": {"before the top": 0.08, "top": 0.03, "products": 0.02}, "bare_film": {"M's_neighbours_Å": "S 2.22, S 2.22, S 2.23, S 2.24", "X's_neighbours_Å": "Ge 2.22, Ge 2.25", "angles_at_X_from_M_degrees": [100], "distances_Å": {"M–X": 2.22}, "Bader_charges": {"M": 1.38, "X": -0.67}, "gap_at_Γ_eV": {"r²SCAN+rVV10": 1.5, "PBE0-D3(BJ)": 2.79}}, "before the top": {"distances_Å": {"M–X": 2.23, "M–Y": 5.0, "Y–H": 0.97, "X–H": 2.84}, "Bader_charges": {"M": 1.39, "X": -0.71, "Y": -1.26, "H": 0.6}, "Y's_neighbours_Å": "H 0.97, H 0.98", "gap_at_Γ_eV": {"r²SCAN+rVV10": 1.5, "PBE0-D3(BJ)": 2.82}}, "top": {"distances_Å": {"M–X": 2.92, "M–Y": 1.91, "Y–H": 1.02, "X–H": 1.96}, "Bader_charges": {"M": 1.6, "X": -0.86, "Y": -1.28, "H": 0.64}, "gap_at_Γ_eV": {"r²SCAN+rVV10": 1.68, "PBE0-D3(BJ)": 3.0}}, "products": {"distances_Å": {"M–X": 3.93, "M–Y": 1.79, "Y–H": 1.6, "X–H": 1.38}, "Bader_charges": {"M": 1.65, "X": -0.5, "Y": -1.24, "H": 0.21}, "Y's_neighbours_Å": "H 0.99, Ge 1.79", "gap_at_Γ_eV": {"r²SCAN+rVV10": 1.58, "PBE0-D3(BJ)": 2.88}}, "atoms_about_M_at_the_top_Å": "Ge(M) 0.00 0.00 0.00; O(Y) 0.16 0.02 1.90; S -1.19 -1.78 -0.52; S -0.34 1.90 -1.09; S 2.09 -0.53 -0.57; H(H) -0.68 0.52 2.18; H 1.04 0.35 2.35; S(X) -2.32 1.17 1.33; S 2.93 0.62 2.79; Ge -3.75 -0.25 2.10; S -0.43 3.23 3.15", "rates": {"25 °C": {"log10_prefactor_per_s": 13.1, "log10_rate_once_there_per_s": -4.1, "log10_rate_at_1_bar_per_s": -7.5, "its_range_over_the_methods": [-10.6, -7.5], "free_energy_of_reaction_eV": 0.98}, "400 °C": {"log10_prefactor_per_s": 12.3, "log10_rate_once_there_per_s": 4.6, "log10_rate_at_1_bar_per_s": -1.0, "its_range_over_the_methods": [-2.4, -1.0], "free_energy_of_reaction_eV": 1.6}, "900 °C": {"log10_prefactor_per_s": 12.0, "log10_rate_once_there_per_s": 7.6, "log10_rate_at_1_bar_per_s": 1.4, "its_range_over_the_methods": [0.6, 1.4], "free_energy_of_reaction_eV": 2.37}}}, "doubts": ["Some of these results are doubtful; see the notes after them."], "notes_on_the_results": {"doubts": ["The path's stretches weren't all joined by saddles' own descents, so it may have a further hump.", "The path's own end is only 0.08 eV under its top, so the way on to the products' lowest form may pass higher."]}}, {"cell": 2, "atoms_M_and_X": [30, 90], "chosen_for": "being typical", "outcome": "The path has one saddle. The molecule rests on another atom than M, and the barrier includes its move from there, where it may split more easily. With the rest of the film held, the reacting atoms have no unstable vibration at the top, so their softest stands in for it, and any rate is rougher.", "over_the_free_gas_and_the_bare_film_eV": {"before the top": {"r²SCAN+rVV10": -0.28, "r²SCAN": -0.08, "rev-vdW-DF2": -0.19, "PBE0-D3(BJ)": -0.25}, "top": {"r²SCAN+rVV10": 0.75, "r²SCAN": 0.95, "rev-vdW-DF2": 0.77, "PBE0-D3(BJ)": 0.88}, "products": {"r²SCAN+rVV10": 0.4, "r²SCAN": 0.6, "rev-vdW-DF2": 0.41, "PBE0-D3(BJ)": 0.53}}, "barrier_eV": {"r²SCAN+rVV10": 1.04, "r²SCAN": 1.04, "rev-vdW-DF2": 0.96, "PBE0-D3(BJ)": 1.13}, "r²SCAN+rVV10": {"zero-point_energies_to_add_eV": {"before the top": 0.09, "top": 0.03, "products": 0.02}, "bare_film": {"M's_neighbours_Å": "S 2.22, S 2.22, S 2.23, S 2.23", "X's_neighbours_Å": "Ge 2.21, Ge 2.23", "angles_at_X_from_M_degrees": [109], "distances_Å": {"M–X": 2.23}, "Bader_charges": {"M": 1.39, "X": -0.69}, "gap_at_Γ_eV": {"r²SCAN+rVV10": 1.5, "PBE0-D3(BJ)": 2.79}}, "before the top": {"distances_Å": {"M–X": 2.21, "M–Y": 3.93, "Y–H": 0.98, "X–H": 3.24}, "Bader_charges": {"M": 1.39, "X": -0.7, "Y": -1.28, "H": 0.63}, "Y's_neighbours_Å": "H 0.98, H 0.98, Ge 2.12", "other_bonds_changed": {"made": {"Ge–O(Y)": 1}}, "gap_at_Γ_eV": {"r²SCAN+rVV10": 1.72, "PBE0-D3(BJ)": 3.03}}, "top": {"distances_Å": {"M–X": 3.05, "M–Y": 1.94, "Y–H": 1.06, "X–H": 1.83}, "Bader_charges": {"M": 1.57, "X": -0.8, "Y": -1.25, "H": 0.59}, "gap_at_Γ_eV": {"r²SCAN+rVV10": 1.61, "PBE0-D3(BJ)": 2.91}}, "products": {"distances_Å": {"M–X": 3.7, "M–Y": 1.79, "Y–H": 2.05, "X–H": 1.35}, "Bader_charges": {"M": 1.65, "X": -0.3, "Y": -1.25, "H": 0.07}, "Y's_neighbours_Å": "H 0.98, Ge 1.79", "gap_at_Γ_eV": {"r²SCAN+rVV10": 1.51, "PBE0-D3(BJ)": 2.79}}, "atoms_about_M_at_the_top_Å": "Ge(M) 0.00 0.00 0.00; O(Y) -0.99 0.25 1.65; S -0.37 1.91 -1.04; S 2.00 -0.95 0.05; S -1.57 -1.47 -0.54; H(H) -0.21 0.58 2.29; H -1.71 0.93 1.54; S(X) 1.58 0.91 2.45; Ge 1.14 2.95 2.80", "rates": {"25 °C": {"log10_prefactor_per_s": 13.3, "log10_rate_once_there_per_s": -4.2, "log10_rate_at_1_bar_per_s": -8.3, "its_range_over_the_methods": [-11.7, -8.3], "free_energy_of_reaction_eV": 0.86}, "400 °C": {"log10_prefactor_per_s": 12.6, "log10_rate_once_there_per_s": 4.9, "log10_rate_at_1_bar_per_s": -1.3, "its_range_over_the_methods": [-2.8, -1.3], "free_energy_of_reaction_eV": 1.46}, "900 °C": {"log10_prefactor_per_s": 12.4, "log10_rate_once_there_per_s": 7.9, "log10_rate_at_1_bar_per_s": 1.3, "its_range_over_the_methods": [0.4, 1.3], "free_energy_of_reaction_eV": 2.2}}}}, {"cell": 2, "atoms_M_and_X": [33, 52], "chosen_for": "a low top", "outcome": "The path has one saddle. M and X stay bonded in the products.", "over_the_free_gas_and_the_bare_film_eV": {"before the top": {"r²SCAN+rVV10": -1.44, "r²SCAN": -1.26, "rev-vdW-DF2": -1.22, "PBE0-D3(BJ)": -1.41}, "top": {"r²SCAN+rVV10": -0.29, "r²SCAN": -0.11, "rev-vdW-DF2": -0.17, "PBE0-D3(BJ)": -0.19}, "products": {"r²SCAN+rVV10": -0.81, "r²SCAN": -0.63, "rev-vdW-DF2": -0.65, "PBE0-D3(BJ)": -0.75}}, "barrier_eV": {"r²SCAN+rVV10": 1.15, "r²SCAN": 1.15, "rev-vdW-DF2": 1.04, "PBE0-D3(BJ)": 1.22}, "r²SCAN+rVV10": {"zero-point_energies_to_add_eV": {"before the top": 0.06, "top": -0.06, "products": 0.01}, "top's_imaginary_wavenumber_with_the_rest_of_the_film_held_per_cm": 1091, "bare_film": {"M's_neighbours_Å": "S 2.14, S 2.14, S 2.15", "X's_neighbours_Å": "Ge 2.15, Ge 2.31", "angles_at_X_from_M_degrees": [105], "distances_Å": {"M–X": 2.15}, "Bader_charges": {"M": 1.31, "X": -0.62}, "gap_at_Γ_eV": {"r²SCAN+rVV10": 1.5, "PBE0-D3(BJ)": 2.79}}, "before the top": {"distances_Å": {"M–X": 2.19, "M–Y": 1.94, "Y–H": 0.99, "X–H": 3.43}, "Bader_charges": {"M": 1.58, "X": -0.68, "Y": -1.29, "H": 0.66}, "Y's_neighbours_Å": "H 0.99, H 1.03, Ge 1.94", "gap_at_Γ_eV": {"r²SCAN+rVV10": 1.85, "PBE0-D3(BJ)": 3.19}}, "top": {"distances_Å": {"M–X": 2.31, "M–Y": 1.84, "Y–H": 1.4, "X–H": 1.55}, "Bader_charges": {"M": 1.6, "X": -0.6, "Y": -1.22, "H": 0.4}, "gap_at_Γ_eV": {"r²SCAN+rVV10": 1.84, "PBE0-D3(BJ)": 3.16}}, "products": {"distances_Å": {"M–X": 2.36, "M–Y": 1.76, "Y–H": 2.64, "X–H": 1.36}, "Bader_charges": {"M": 1.67, "X": -0.36, "Y": -1.23, "H": 0.12}, "Y's_neighbours_Å": "H 0.99, Ge 1.76", "gap_at_Γ_eV": {"r²SCAN+rVV10": 1.69, "PBE0-D3(BJ)": 3.0}}, "atoms_about_M_at_the_top_Å": "Ge(M) 0.00 0.00 0.00; O(Y) -0.09 -0.32 1.81; S 0.25 -1.85 -1.11; S -1.47 1.49 -0.60; H(H) 1.16 0.33 1.82; S(X) 2.03 0.89 0.66; H -0.94 -0.10 2.28; Ge 3.61 -0.80 0.37", "rates": {"25 °C": {"log10_prefactor_per_s": 14.6, "log10_rate_once_there_per_s": -4.8, "log10_rate_at_1_bar_per_s": -4.8, "its_range_over_the_methods": [-6.0, -3.0], "free_energy_of_reaction_eV": -0.36}, "400 °C": {"log10_prefactor_per_s": 13.7, "log10_rate_once_there_per_s": 5.1, "log10_rate_at_1_bar_per_s": 5.1, "its_range_over_the_methods": [4.5, 5.8], "free_energy_of_reaction_eV": 0.24}, "900 °C": {"log10_prefactor_per_s": 13.4, "log10_rate_once_there_per_s": 8.5, "log10_rate_at_1_bar_per_s": 6.5, "its_range_over_the_methods": [5.7, 6.5], "free_energy_of_reaction_eV": 0.98}}}}, {"cell": 2, "atoms_M_and_X": [33, 93], "chosen_for": "a low top and low products", "outcome": "The path has one saddle. M and X stay bonded in the products.", "over_the_free_gas_and_the_bare_film_eV": {"before the top": {"r²SCAN+rVV10": -1.43, "r²SCAN": -1.26, "rev-vdW-DF2": -1.22, "PBE0-D3(BJ)": -1.41}, "top": {"r²SCAN+rVV10": -0.19, "r²SCAN": 0.0, "rev-vdW-DF2": -0.06, "PBE0-D3(BJ)": -0.06}, "products": {"r²SCAN+rVV10": -0.82, "r²SCAN": -0.65, "rev-vdW-DF2": -0.66, "PBE0-D3(BJ)": -0.77}}, "barrier_eV": {"r²SCAN+rVV10": 1.25, "r²SCAN": 1.26, "rev-vdW-DF2": 1.15, "PBE0-D3(BJ)": 1.35}, "r²SCAN+rVV10": {"zero-point_energies_to_add_eV": {"before the top": 0.06, "top": -0.05, "products": 0.01}, "top's_imaginary_wavenumber_with_the_rest_of_the_film_held_per_cm": 1098, "bare_film": {"M's_neighbours_Å": "S 2.14, S 2.14, S 2.15", "X's_neighbours_Å": "Ge 2.14, Ge 2.34", "angles_at_X_from_M_degrees": [100], "distances_Å": {"M–X": 2.14}, "Bader_charges": {"M": 1.31, "X": -0.66}, "gap_at_Γ_eV": {"r²SCAN+rVV10": 1.5, "PBE0-D3(BJ)": 2.79}}, "before the top": {"distances_Å": {"M–X": 2.18, "M–Y": 1.94, "Y–H": 1.03, "X–H": 3.88}, "Bader_charges": {"M": 1.58, "X": -0.72, "Y": -1.29, "H": 0.64}, "Y's_neighbours_Å": "H 0.99, H 1.03, Ge 1.94", "gap_at_Γ_eV": {"r²SCAN+rVV10": 1.86, "PBE0-D3(BJ)": 3.2}}, "top": {"distances_Å": {"M–X": 2.3, "M–Y": 1.86, "Y–H": 1.36, "X–H": 1.57}, "Bader_charges": {"M": 1.59, "X": -0.63, "Y": -1.21, "H": 0.4}, "gap_at_Γ_eV": {"r²SCAN+rVV10": 1.76, "PBE0-D3(BJ)": 3.07}}, "products": {"distances_Å": {"M–X": 2.35, "M–Y": 1.75, "Y–H": 4.06, "X–H": 1.36}, "Bader_charges": {"M": 1.68, "X": -0.34, "Y": -1.23, "H": 0.07}, "Y's_neighbours_Å": "H 0.99, Ge 1.75", "gap_at_Γ_eV": {"r²SCAN+rVV10": 1.81, "PBE0-D3(BJ)": 3.15}}, "atoms_about_M_at_the_top_Å": "Ge(M) 0.00 0.00 0.00; O(Y) -0.57 -1.26 1.25; H(H) -0.31 -2.12 0.22; S -1.54 1.45 -0.46; S 1.90 0.90 0.58; S(X) 0.09 -1.91 -1.28; H -0.07 -1.32 2.09; Ge -2.13 -1.92 -2.07", "rates": {"25 °C": {"log10_prefactor_per_s": 14.5, "log10_rate_once_there_per_s": -6.6, "log10_rate_at_1_bar_per_s": -6.6, "its_range_over_the_methods": [-8.3, -5.0], "free_energy_of_reaction_eV": -0.37}, "400 °C": {"log10_prefactor_per_s": 13.7, "log10_rate_once_there_per_s": 4.4, "log10_rate_at_1_bar_per_s": 4.4, "its_range_over_the_methods": [3.6, 5.0], "free_energy_of_reaction_eV": 0.21}, "900 °C": {"log10_prefactor_per_s": 13.5, "log10_rate_once_there_per_s": 8.2, "log10_rate_at_1_bar_per_s": 6.1, "its_range_over_the_methods": [5.4, 6.1], "free_energy_of_reaction_eV": 0.94}}}}], "run_times": ["r²SCAN+rVV10 relaxation of the film alone, in VASP, 3 runs (102 atoms): 590 to 941 s each on 16 vCPUs (AMD EPYC).", "a search for the reaction's paths with the learned potential PET-MAD and D3(BJ), 3 runs (105 atoms): 3,338 to 4,201 s each on 8 vCPUs (AMD EPYC).", "r²SCAN+rVV10 search for the saddle and its two sides, in VASP, with the learned potential PET-MAD choosing the steps, 6 runs (105 atoms): 4,743 to 21,902 s each on 16 vCPUs (AMD EPYC, Intel Xeon).", "r²SCAN+rVV10 relaxation of the products, in VASP, with the learned potential PET-MAD choosing the steps, 6 runs (105 atoms): 506 to 1,420 s each on 16 vCPUs (AMD EPYC, Intel Xeon).", "single points in r²SCAN+rVV10, then rev-vdW-DF2, then r²SCAN, then PBE0-D3(BJ), in VASP, 18 runs (3 to 105 atoms): 158 to 8,014 s each on 16 vCPUs (AMD EPYC, Intel Xeon).", "r²SCAN+rVV10 vibrations of the reacting atoms, by finite differences, in VASP, 20 runs (102 to 105 atoms): 1,833 to 7,155 s each on 16 vCPUs (AMD EPYC, Intel Xeon).", "r²SCAN+rVV10 single points with no spin, opposed spins and as a triplet, in VASP, 10 runs (105 atoms): 1,268 to 3,086 s each on 16 vCPUs (AMD EPYC, Intel Xeon).", "r²SCAN+rVV10 relaxation of the film once the gas is taken out, in VASP, with the learned potential PET-MAD choosing the steps, 5 runs (102 atoms): 771 to 1,969 s each on 16 vCPUs (AMD EPYC).", "r²SCAN+rVV10 relaxation and vibrations of the free gas, in VASP (3 atoms): 507 s on 16 vCPUs (Intel Xeon)."]}